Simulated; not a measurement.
{"property": "capture of carriers at a defect's level", "host": "monoclinic HfO₂", "formula": "HfO2", "space_group": "P2_1/c", "defect": "Zr on a site of Hf next to an interstitial N", "symbol": "Zr_Hf–N_i", "level": "(+3/+2)", "method": "Every value is calculated by DFT, and not measured, in our plane-wave PAW DFT code. Each is under its method's name: the screened hybrid HSE06; DD-r²SCAN, which is r²SCAN with a share of 1/ε∞ = 0.22 of unscreened exact exchange; the middle-range hybrid HISS; or plain r²SCAN, whose gap is too narrow. The cell has 144 sites, on r²SCAN's lattice, with one mean-value k-point and smooth cutoffs centred on 510 eV (HSE06 and HISS) and 540 eV (DD-r²SCAN and r²SCAN). Each charge's start came from a search of many sites, shapes and spins in r²SCAN and HSE06, on an earlier build. HSE06 relaxed those starts. To find two states that a downhill path joins, one charge's structure is then given the other charge and relaxed. Each method relaxed both states at those spins, and followed each along the line through the minima, with closed shells kept unpolarised. Lower electronic states were searched for at both minima's structures, and not at the other points. The points take a looser SCF tolerance than the default, which moved a test's energy by under 0.2 meV. Where the carrier leaves its orbital on the defect, the difference of the two curves is extended as a straight line. Levels have Kumagai and Oba's correction (Phys. Rev. B 89, 195205), and count from that method's own band edges. The ions beyond the cell are added, as a second vibration that a point charge displaces, to the relaxation energies, Huang–Rhys factors, light, barriers and cross-sections. Cross-sections follow Alkauskas, Yan and Van de Walle (Phys. Rev. B 90, 075202), on each method's anharmonic curves. All take HSE06's electron–phonon coupling with the bands within 26 meV of the edge, uncorrected for the cell's charge, and a point charge's Sommerfeld factor at HSE06's harmonic mean mass. That analysis is by our own code. There is no spin–orbit coupling, dispersion term, vibrational entropy or narrowing of the gap by vibrations.", "lab_check": {"result": "This kind missed most of the marks that were set before it was compared with measurements. Only its levels passed. The figures are HSE06's, mostly for Si, Ge and GaN, and no gate oxide or silicon nitride was checked.", "levels": "Passed in HSE06 and DD-r²SCAN, and missed in the other two. 55 of 57 were found, and missed by 0.13 eV on average (10% of the gap), and by up to 0.67. DD-r²SCAN's missed by 0.13, HISS's by 0.18 and r²SCAN's by 0.28. Differences within a host missed by 0.14 eV, which is 90% of their mean size, though those over 0.2 eV had the right sign in 93% of pairs. The only three in oxides (Ga₂O₃ and ZnO) were all about 0.4 eV too shallow (34 to 71% of their depth). HSE06's gaps of GaN and AlN are 8% too narrow, and the other hybrids' 5 to 16% too wide. Oxides' gaps may be further off.", "relaxation_energies": "Missed. 20 were too large by 0.17 eV on average (53% of the measured mean), as an offset and not a factor, and the other hybrids' were larger still. In GaN about 0.07 eV of that comes from how the measured ones are defined. Changes within a host were good to 28%, and those over 0.1 eV had the right sign in 96% of pairs. Ten phonon energies were 37% too low, largely as they leave out the ions beyond the cell.", "light": "Missed. All 16 energies were too low, by 0.45 eV on average (17%; DD-r²SCAN's missed by 12% and HISS's by 11%) and by up to 1.3 in ZnO, though changes over 0.2 eV within a host all had the right sign. Ten widths in GaN were within 11% on average, but their order was unreliable.", "cross_sections": "Missed badly. 30 of 44 got a value. The 16 that release under three times their relaxation energy were off by a median factor of 10, and by up to 10⁵. The other 14 were off by a median factor of about 6,000, and by up to 10¹⁰ or more, nearly all too low, as were all 7 at attractive centres.", "barriers": "Missed. The cross-sections' own had a value for only 11, which missed by 0.02 eV on average, or as much as their size. Of the 16 classical barriers on the curves, 8 were under 0.1 eV, and the rest were 0.12 to 2.3 eV. So a high barrier or a small cross-section here doesn't show that the real capture is slow."}, "known_error": "A random sample, of 69 levels of 25 defects, was repeated in HSE06 in a cell about twice as large, at one k-point. In gaps over 2 eV the levels moved by 0.3% of the gap on average, the relaxation energies by 1.5% of their mean and the barriers by 5% of theirs. In narrower gaps those were 1.3%, 7% and 27%, the last mostly in a few cases. Cross-sections typically moved under twofold, but at worst by over 10⁵ (in Ge). By the later, fuller set of those repeats, about one in nine distances between the minima, and one in seven Huang–Rhys factors, moved by 10% or more. Searching 26 crossings in all coordinates changed their barriers by about 20% of their mean, and lowered 5 by over 0.1 eV. In a small cell, VASP's HSE06 repeated 172 sums of the two relaxation energies to 0.3% of their mean in the wider gaps, and to 0.5% in the narrower. In one more it ended in another electronic state, and was 55% higher. A barrier that rests on an extended curve is rough. Searching 61 defects again, with three times the random moves, found a lower state at 7 of their 183 stable charges (4%).", "definitions": "Q is the mass-weighted distance along the straight line from the higher charge's minimum (x = 0) to the lower's (x = 1). A charge's relaxation energy is its energy at the other's structure above its own minimum. Its phonon energy is from the cell's curvature along Q about that minimum, and its Huang–Rhys factor counts the phonons in its relaxation. A barrier on the curves is the least classical energy at which the two states meet, with the carrier at its band's edge. Tunnelling or a crossing off the line can make a real activation energy far lower, and a repulsive centre's field adds to it. Marcus's is (released − λ)²/4λ, for the mean relaxation energy λ, where the two are within twofold. A capture is inverted if it releases more than the final charge's relaxation energy. Light's energies are vertical ones, between the level and that band's edge. They're given where they lie in the gap and both charges keep the carrier on the defect, and don't show that it glows. A width is at half height, for a Gaussian. It takes one vibration along the line for all those in the cell, and so is narrower than they would give wherever soft and stiff ones both take part. A cross-section is for direct capture by many phonons alone, into one final structure, and is the coefficient over √(3kT/m), with the density-of-states mass. It leaves out capture through excited or hydrogen-like states, other vibrations, Auger capture and light, so a real one can be far larger. The carrier is taken to be in its band, though many oxides trap holes by themselves. A host's atom between the sites, with an empty site beside it, has sometimes just swung aside by about 1 Å, with its bonds whole. A small v is a vacancy.", "notes_with_values_in_HSE06_unless_they_name_another_method": ["In this host HSE06 traps a hole with no defect, about 0.11 eV from its band's edge. So a defect binds one only by as much as its level is deeper than that.", "Some of these results are doubtful; see the notes after them."], "band_gap_eV": {"HSE06": 5.72, "DD-r²SCAN": 6.58, "HISS": 6.58, "r²SCAN": 4.59}, "level_above_valence_band_eV": {"HSE06": 4.54, "DD-r²SCAN": 4.99, "HISS": 5.21, "r²SCAN": 3.71}, "distance_between_the_minima_u½Å": {"HSE06": 2.28, "DD-r²SCAN": 2.37, "HISS": 2.31, "r²SCAN": 2.23}, "longest_move_of_an_atom_Å": {"HSE06": 0.16, "DD-r²SCAN": 0.16, "HISS": 0.15, "r²SCAN": 0.15}, "part_of_each_relaxation_energy_from_ions_beyond_the_cell_eV": 0.28, "states": [{"charge": 3, "net_spin_μB": 0, "structure_in_HSE06": "One Zr lies between the sites, with 6 O at 1.98 to 2.30 Å and 1 N at 2.36 Å. One N lies between the sites, with 3 O at 1.38 to 1.41 Å, 1 Zr at 2.36 Å and 2 Hf at 2.81 to 2.85 Å. A 7-fold site of Hf is empty, 1.37 Å from the Zr and 1.02 Å from the N. Those two atoms are 2.36 Å apart.", "relaxation_energy_eV": {"HSE06": 1.02, "DD-r²SCAN": 1.09, "HISS": 1.11, "r²SCAN": 0.95}, "phonon_energy_meV": {"HSE06": 35, "DD-r²SCAN": 35, "HISS": 36, "r²SCAN": 34}, "Huang_Rhys_factor": {"HSE06": 25.0, "DD-r²SCAN": 27.0, "HISS": 26.0, "r²SCAN": 23.0}}, {"charge": 2, "net_spin_μB": 1, "structure_in_HSE06": "One Zr lies between the sites, with 6 O at 2.00 to 2.39 Å and 1 N at 2.37 Å. One N lies between the sites, with 3 O at 1.38 to 1.41 Å, 1 Zr at 2.37 Å and 2 Hf at 2.81 to 2.84 Å. A 7-fold site of Hf is empty, 1.39 Å from the Zr and 1.02 Å from the N. Those two atoms are 2.37 Å apart.", "relaxation_is_a_rough_one_from_an_extended_curve_in": "r²SCAN", "relaxation_energy_eV": {"HSE06": 0.84, "DD-r²SCAN": 0.93, "HISS": 0.95, "r²SCAN": 0.74}, "phonon_energy_meV": {"HSE06": 32, "DD-r²SCAN": 33, "HISS": 34, "r²SCAN": 30}, "Huang_Rhys_factor": {"HSE06": 21.0, "DD-r²SCAN": 23.0, "HISS": 23.0, "r²SCAN": 18.0}}], "electron_capture": {"reaction": "Zr_Hf–N_i(+3) + e⁻ → Zr_Hf–N_i(+2)", "centre": "attractive", "energy_released_eV": {"HSE06": 1.18, "DD-r²SCAN": 1.59, "HISS": 1.36, "r²SCAN": 0.87}, "barrier_rests_on_an_extended_curve_in": "HSE06, DD-r²SCAN, HISS and r²SCAN", "barrier_on_the_curves_eV": {"HSE06": 0.05, "HISS": 0.06, "r²SCAN": 0.01}, "Marcus's_barrier_eV": {"HSE06": 0.02, "DD-r²SCAN": 0.08, "HISS": 0.03, "r²SCAN": 0.0}, "emitted_light_eV": {"HSE06": 0.34, "DD-r²SCAN": 0.66, "HISS": 0.41}, "its_width_at_0_K_eV": {"DD-r²SCAN": 0.45}, "absorbed_light_that_frees_the_carrier_eV": {"HSE06": 2.2, "DD-r²SCAN": 2.68, "HISS": 2.47, "r²SCAN": 1.82}, "doubts_on_the_cross_section": "A value over 2.7e-14 cm² passes what s-wave scattering allows at 300 K, so it only shows that the capture is very fast.", "direct_multiphonon_cross_section_at_300_K_cm²": {"HSE06": 4.8e-13, "DD-r²SCAN": 4.5e-14, "HISS": 3.6e-13, "r²SCAN": 1.2e-12}, "its_range_among_the_hybrids_in_decades": 1.0, "in_HSE06": {"coupling_eV_per_u½Å": 0.052, "coupling_taken_at": "Zr_Hf–N_i(+2)", "Sommerfeld_factor_at_300_K": 31.0, "coefficient_at_300_K_cm³_per_s": 4.5e-06, "cross_section_cm²": {"150 K": 7.8e-13, "450 K": 3.8e-13}, "its_activation_energy_near_300_K_eV": -0.02}}, "hole_capture": {"reaction": "Zr_Hf–N_i(+2) + h⁺ → Zr_Hf–N_i(+3)", "centre": "repulsive", "energy_released_eV": {"HSE06": 4.54, "DD-r²SCAN": 4.99, "HISS": 5.21, "r²SCAN": 3.71}, "barrier_on_the_curves_eV": {"HSE06": "over 2.5", "DD-r²SCAN": "over 2.5", "HISS": "over 2.5"}, "Marcus's_barrier_eV": {"HSE06": "over 2.5", "DD-r²SCAN": "over 2.5", "HISS": "over 2.5", "r²SCAN": 2.43}, "emitted_light_eV": {"HSE06": 3.52, "DD-r²SCAN": 3.9, "HISS": 4.1, "r²SCAN": 2.76}, "its_width_at_0_K_eV": {"HSE06": 0.53, "DD-r²SCAN": 0.54, "HISS": 0.55, "r²SCAN": 0.51}, "absorbed_light_that_frees_the_carrier_eV": {"HSE06": 5.38, "DD-r²SCAN": 5.92, "HISS": 6.16}, "doubts_on_the_cross_section": "In HSE06 the capture releases over three times its relaxation energy, where one vibration gives far too little, and other routes usually take over. The coupling along the line is very weak, as it is where symmetry forbids it, so other vibrations, or a band just past the edge, may carry the capture. A point charge overstates the repulsion of so heavy or weakly screened a carrier.", "direct_multiphonon_cross_section_at_300_K_cm²": {"HSE06": "under 1e-24", "DD-r²SCAN": "under 1e-24", "HISS": "under 1e-24", "r²SCAN": "under 1e-24"}, "in_HSE06": {"coupling_eV_per_u½Å": 0.0006, "coupling_taken_at": "Zr_Hf–N_i(+3)", "Sommerfeld_factor_at_300_K": 6.9e-06}}, "agreement_between_methods": {"the_level_lies": {"in the gap's upper half": "HSE06, DD-r²SCAN, HISS and r²SCAN"}, "the_lower_barrier_on_the_curves_is": {"the electron's": "HSE06, DD-r²SCAN, HISS and r²SCAN"}, "the_electron's_capture_is": {"inverted": "HSE06, DD-r²SCAN, HISS and r²SCAN"}, "the_hole's_capture_is": {"inverted": "HSE06, DD-r²SCAN, HISS and r²SCAN"}, "range_of_λ_among_the_hybrids_as_percent_of_its_mean": 10}, "atoms_in_HSE06": {"orbital_that_takes_the_carrier": "By Löwdin's projections at x = 0.5 and one k-point, which can make like atoms differ, it has 43% on Zr1 (mostly d) and 22% on Hf2 (mostly d), and 6% on the half of the atoms that is furthest from the defect.", "bonds_and_near_distances_that_change_most_Å_from_+3_to_+2": ["Zr1–Hf2 3.29 → 3.15", "O9–Zr1 2.301 → 2.395", "O7–Zr1 2.199 → 2.287", "O11–Hf2 2.116 → 2.199", "O7–Hf1 2.150 → 2.074", "Hf2–O10 2.153 → 2.224", "O6–Zr1 2.029 → 2.096"], "columns": "atom | place at x = 0, in Å from the defect's middle | move to x = 1, in Å | moments at x = 0 and 1, in μB | Bader charges likewise", "nearest_atoms": ["N1 | -0.50 -0.08 1.00 | 0.02 -0.01 0.00 | 0.00 0.01 | 0.43 0.44", "Zr1 | 0.64 0.16 -1.05 | 0.06 0.02 0.02 | 0.00 0.41 | 2.65 2.34", "O1 | 0.35 -0.51 2.00 | 0.01 -0.01 0.01 | 0.00 0.00 | -0.86 -0.86", "O2 | -1.07 1.15 1.36 | 0.01 -0.01 0.00 | 0.00 0.00 | -0.90 -0.91", "O3 | -1.55 -1.01 1.10 | 0.02 -0.01 0.00 | 0.00 0.00 | -0.91 -0.91", "O4 | 1.04 -1.73 -0.63 | -0.01 -0.03 -0.02 | 0.00 0.01 | -1.32 -1.33", "O5 | 1.70 1.02 0.37 | -0.06 0.13 0.07 | 0.00 0.02 | -1.33 -1.34", "O6 | -0.86 1.47 -1.44 | -0.01 0.02 -0.04 | 0.00 0.02 | -1.38 -1.40", "O7 | 1.84 1.66 -2.11 | 0.01 0.12 -0.06 | 0.00 0.04 | -1.39 -1.41", "O8 | 1.35 -0.63 -3.03 | -0.02 -0.01 -0.06 | 0.00 0.02 | -1.39 -1.40", "O9 | -1.18 -1.11 -1.68 | -0.03 -0.02 -0.01 | 0.00 0.01 | -1.39 -1.39", "Hf1 | 0.24 3.02 -2.59 | -0.01 -0.01 0.00 | 0.00 0.03 | 2.76 2.75", "Hf2 | 3.26 0.35 -3.03 | -0.07 -0.03 0.08 | 0.00 0.22 | 2.77 2.63", "O10 | 4.24 -1.18 -4.18 | 0.01 -0.02 0.00 | 0.00 0.00 | -1.40 -1.41", "O11 | 4.77 1.48 -4.00 | -0.01 -0.01 0.02 | 0.00 0.01 | -1.40 -1.41"]}, "curves_in_HSE06": {"columns": "x | Q in u½Å | the cell's energy in eV above its own minimum, of Zr_Hf–N_i(+3) | of Zr_Hf–N_i(+2). Brackets mark a point that the curve leaves out, as one charge's electrons are changing their state there or before it, and a dash one that wasn't obtained.", "points": ["-1.83 | -4.18 | 2.604 | –", "-1.35 | -3.08 | 1.403 | –", "-0.89 | -2.03 | 0.603 | –", "-0.43 | -0.99 | 0.142 | (0.898)", "0.00 | 0.00 | 0.000 | 0.555", "0.25 | 0.57 | 0.047 | 0.331", "0.50 | 1.14 | 0.186 | 0.153", "0.75 | 1.71 | 0.416 | 0.039", "1.00 | 2.28 | 0.737 | 0.000", "1.48 | 3.36 | 1.588 | 0.150", "1.95 | 4.44 | 2.738 | 0.607", "2.43 | 5.53 | 4.212 | 1.404", "2.93 | 6.68 | 6.064 | 2.601"]}, "host_crystal": {"primitive_cell_Å": ["5.1136 0.0000 -0.0068", "0.0000 5.1816 0.0000", "-0.8647 0.0000 5.2237"], "supercell_matrix": [[-1, 2, -1], [1, 2, 1], [2, -1, -1]], "nearest_image_Å": 12.4, "means_over_directions_in_r²SCAN": {"optical_permittivity": 4.55, "static_permittivity": 17.6, "mean_longitudinal_optical_phonon_meV": 83}, "masses_of_one_band_and_valley_in_HSE06": {"electron": {"density_of_states": 1.6, "harmonic_mean": 1.3}, "hole": {"density_of_states": 3.1, "harmonic_mean": 2.7}}}, "notes_on_the_results": {"notes_with_values_in_HSE06_unless_they_name_another_method": ["In Zr_Hf–N_i(+3), Zr has left its site.", "This Zr_Hf–N_i(+2) lies 3.48 eV above the lowest that was found at that charge, and so is metastable. The level between the two charges' lowest states is at 1.05 eV from the valence band's edge.", "In Zr_Hf–N_i(+2), Zr has left its site."]}, "run_times": ["HSE06 relaxation and search for lower electronic states in our DFT code, 4 runs (145 atoms): 30 to 46 s each on one H100.", "HSE06 in our DFT code: both charges' relaxations, the points of both curves, and the searches for lower electronic states (145 atoms): 239 s on one H100.", "HSE06 relaxation of the perfect supercell, and band edges in the primitive cell, in our DFT code (144 atoms): 19 s on one H200.", "HSE06 electron–phonon couplings with the band edges in our DFT code (145 atoms): 163 s on one H100.", "DD-r²SCAN in our DFT code: both charges' relaxations, the points of both curves, and the searches for lower electronic states (145 atoms): 274 s on one H100.", "DD-r²SCAN relaxation of the perfect supercell, and band edges in the primitive cell, in our DFT code (144 atoms): 17 s on one H200.", "HISS in our DFT code: both charges' relaxations, the points of both curves, and the searches for lower electronic states (145 atoms): 269 s on one H100.", "HISS relaxation of the perfect supercell, and band edges in the primitive cell, in our DFT code (144 atoms): 49 s on one H200.", "r²SCAN in our DFT code: both charges' relaxations, the points of both curves, and the searches for lower electronic states (145 atoms): 1,125 s on 32 vCPUs (AMD EPYC 9755).", "r²SCAN relaxation of the perfect supercell, and band edges in the primitive cell, in our DFT code (144 atoms): 20 s on 32 vCPUs (AMD EPYC)."]}